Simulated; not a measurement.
{"formula": "MgCo6GaC2", "space_group": "Fm-3m", "property": "magnetic moments under pressure", "method": {"name": "r²SCAN, from cells of slightly less and more volume with the shape and atoms relaxed, at 0 K", "program": "dft", "known_error": "In our tests of r²SCAN on three strongly magnetic metals, the net moment's fall with pressure was within 12% of the measured one in two of them, but three times too small in YFe₂, and in 29 crystals whose d ln m/d ln V was 1 or more, another meta-GGA found no magnetic order in half, and typically differed by a factor of two in the rest."}, "notes": ["The remaining notes are on the crystal's structure and ground state.", "r²SCAN puts the magnetic metals Cr, Fe and Co too low in energy beside many of their compounds, so one that has been made can seem unstable, most of all where that element is among its competing phases.", "r²SCAN can give a metal moments that are too large, or that the real one lacks, and can choose the wrong order."], "values": {"log_moment_slope_with_log_volume": 1.42, "hydrostatic_bulk_modulus_GPa": 205}, "structure": {"cell": {"a": 7.494}, "sites": [["Mg", "4a", 0, 0, 0], ["Co", "24d", 0, 0.25, 0.25], ["Ga", "4b", 0.5, 0.5, 0.5], ["C", "8c", 0.25, 0.25, 0.25]], "relaxed_in": "r²SCAN", "starting_structure": "a calculated one, made by putting other elements into a structure from the Materials Project or the Crystallography Open Database and relaxing it with the learned potential PET-OMat"}, "ground_state": {"method": "r²SCAN", "program": "dft", "energy_above_hull_meV_per_atom": 100, "magnetic_order": "ferromagnetic"}, "notes_on_the_results": {"notes": ["With 2% less and more volume (steps of 0.02 in ln V), and the shape and atoms relaxed, in the same magnetic order, the pressure changes by +4.28 and −3.93 GPa, which is a bulk modulus of 205 GPa.", "The integral of the spin density's size, which is 0.70 μB per atom, changes by −2.91% when squeezed and by +2.78% when stretched, so d ln m/d ln V is 1.42. The net moment changes by −0.150 and +0.141 μB per formula unit."]}, "run_times": {"this_property": ["r²SCAN relaxation in a fixed cell, 3 runs (10 atoms, 1,024 k-points, spin-polarised, 1 step): 8 to 13 s each on 16 vCPUs (AMD EPYC), summing to 32 s."]}}